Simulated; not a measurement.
{"formula": "CaAgBi2", "space_group": "P4/mmm", "property": "plasma frequency and Fermi velocity", "method": {"name": "r²SCAN+rVV10", "program": "The DFT code and BoltzTraP2 26.3.1", "known_error": "In our tests on 28 metals, its plasma frequencies missed the measured ones by 13% in the median and were mostly too high, most of all in the magnets Fe and FeSn, at 1.7 and 2.6 times the measured."}, "notes": ["BoltzTraP2 interpolated the bands from 189 irreducible k-points. The sums over the Fermi surface are at 300 K, without spin–orbit coupling. The plasma frequency is Drude's, unscreened. All electrons are taken to have one mean free path λ, which isn't calculated. Correlations that make electrons heavier are left out."], "caution": "The crystal's structure or ground state is in some doubt; see the notes after the results.", "structure": {"cell": {"a": 4.885, "c": 4.434}, "sites": [["Ca", "1a", 0, 0, 0], ["Ag", "1c", 0.5, 0.5, 0], ["Bi", "2e", 0, 0.5, 0.5]], "relaxed_in": "r²SCAN+rVV10", "starting_structure": "a calculated one from the Alexandria database"}, "values": {"plasma_frequency_eV": 7.31, "rms_fermi_velocity_1e5_m_per_s": 11.9, "resistivity_times_mean_free_path_1e-16_ohm_m2": 11.7, "lowest_plasma_frequency_eV": 5.28, "highest_plasma_frequency_eV": 8.14, "resistivity_times_mean_free_path_along_best_axis_1e-16_ohm_m2": 10.1, "resistivity_times_mean_free_path_along_worst_axis_1e-16_ohm_m2": 17.3}, "ground_state": {"method": "r²SCAN+rVV10", "program": "dft", "energy_above_hull_meV_per_atom": 106, "magnetic_order": "none"}, "notes_on_the_results": {"notes": ["The plasma frequency is 8.14 eV in the ab plane and 5.28 along c, with a root mean square of 7.31. On their own k-mesh, these sums have 0.38 states per eV and atom at the Fermi level.", "The resistivity times λ is 10.1 × 10⁻¹⁶ Ω m² in the ab plane and 17.3 along c, with a harmonic mean of 11.7.", "The remaining notes are on the crystal's structure and ground state.", "Another structure of this formula, one from Alexandria in space group P4/nmm, lies 62 meV per atom below the crystal."]}, "run_times": {"this_property": ["r²SCAN+rVV10 single point with band energies, 3 runs (4 atoms, 384 k-points): from 11 s (bands at 189 k-points) to 17 s (bands at 320 k-points) on 4 vCPUs (Intel Xeon), summing to 43 s.", "BoltzTraP2, band interpolation and Boltzmann transport, 2 runs (4 atoms, 4 bands): 7 s (80 irreducible k-points) and 9 s (189 irreducible k-points) on 4 vCPUs (AMD EPYC).", "Together these used 3.9 vCPU-minutes."]}}